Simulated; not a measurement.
{"formula": "Pb3Mg3(TeO6)(PO4)2", "space_group": "P321", "property": "dielectric response", "method": {"name": "r²SCAN perturbation theory, at 0 K", "program": "dft", "known_error": "In our tests of r²SCAN on salts of Pb or Bi, without spin–orbit coupling, no electronic permittivity under 10 was compared with a measurement."}, "notes": ["The indices and the reflectance, at normal incidence, hold well below the gap and above the vibrations, and the polarisability is by Clausius and Mossotti's relation. A single permittivity is a mean over directions, and the single index and the reflectance follow from the mean electronic permittivity. The principal indices are listed lowest first, and the birefringence is their spread.", "Tensors have x along a and y in the plane of a and b, and a Born tensor is that of the atom at its site's listed position, with a row for each direction of the field. An element's sites are numbered in the structure's order.", "The listed frequencies are harmonic, at Γ and transverse, with each degenerate set given once. Stability away from Γ wasn't calculated.", "The remaining notes are on the crystal's structure and ground state.", "The gap in r²SCAN is typically 20 to 30% too narrow, by our tests.", "With spin–orbit coupling a gap in r²SCAN is usually too narrow, so it needn't be nearer the real one than the gap without."], "caution": "Some of these results are doubtful; see the notes after them.", "values": {"static_permittivity": null, "electronic_permittivity": 3.42, "ionic_permittivity": null, "refractive_index": 1.85, "principal_refractive_indices": [1.818, 1.863, 1.863], "birefringence": 0.046, "reflectance_below_the_gap": 0.089, "electronic_polarisability_Å3_per_formula_unit": 34.2, "static_permittivity_tensor": null, "electronic_permittivity_tensor": [[3.47, 0, 0], [0, 3.47, 0], [0, 0, 3.3]], "born_charges_e": [{"site": "Pb", "mean": 3.08, "tensor": [[3.58, 0, 0], [0, 3.11, 0.22], [0, 0.09, 2.55]]}, {"site": "Mg", "mean": 2.17, "tensor": [[2.11, 0, 0], [0, 2.0, -0.11], [0, -0.02, 2.38]]}, {"site": "P", "mean": 3.42, "tensor": [[2.99, 0, 0], [0, 2.99, 0], [0, 0, 4.28]]}, {"site": "Te", "mean": 4.53, "tensor": [[5.05, 0, 0], [0, 5.05, 0], [0, 0, 3.5]]}, {"site": "O1", "mean": -1.98, "tensor": [[-1.54, 0.12, 0], [-0.12, -1.54, 0], [0, 0, -2.86]]}, {"site": "O2", "mean": -1.94, "tensor": [[-1.78, 0.61, -0.25], [0.38, -2.34, -0.21], [-0.37, -0.08, -1.71]]}, {"site": "O3", "mean": -1.92, "tensor": [[-2.22, 0.3, 0.31], [0.13, -1.72, -0.15], [0.34, -0.2, -1.81]]}], "infrared_active_frequencies_cm-1": [33, 33, 51, 80, 93, 93, 97, 116, 125, 149, 161, 192, 237, 289, 322, 323, 344, 349, 406, 438, 457, 482, 534, 536, 550, 599, 605, 645, 667, 724, 964, 1010, 1025, 1039], "permittivity_that_each_adds": null, "other_optical_frequencies_cm-1": [90, 129, 162, 238, 367, 563, 602, 743, 961, 1052], "highest_polar_longitudinal_frequency_cm-1": 1102}, "structure": {"cell": {"a": 8.426, "c": 5.217}, "sites": [["Pb", "3e", 0.4026, 0, 0], ["Mg", "3f", 0.7493, 0, 0.5], ["P", "2d", "1/3", "2/3", 0.5472], ["Te", "1a", 0, 0, 0], ["O", "2d", "1/3", "2/3", 0.2542], ["O", "6g", 0.0878, 0.213, 0.2147], ["O", "6g", 0.1954, 0.7199, 0.6576]], "relaxed_in": "r²SCAN", "starting_structure": "a measured one from the Crystallography Open Database"}, "ground_state": {"method": "r²SCAN", "program": "dft", "energy_above_hull_meV_per_atom": 0, "magnetic_order": "none"}, "notes_on_the_results": {"notes": ["The static permittivity is too unsure to count as a result. It rests on a polar vibration so soft, at 33 cm⁻¹, that a small error in the forces would change it by more than a fifth. As calculated, the static permittivity would be 26.2 in the plane of a and b and 27.1 along c, with a mean of 26.5. The polar vibrations' mean frequency, weighted by what each adds and taken over inverse squares, is only roughly 40 cm⁻¹.", "The lowest optical vibration's kinetic energy is 80% O and 12% Pb, and the highest one's 57% O and 43% P."]}, "run_times": {"this_property": ["r²SCAN DFPT Γ-point phonons, permittivity and Born charges with their ground state (23 atoms, 36 k-points, further k-points of its own for the field's response): 58 s on 16 vCPUs (AMD EPYC)."]}}